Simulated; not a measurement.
{"formula": "YSnF7", "space_group": "P2_1", "property": "piezoelectric response", "method": {"name": "r²SCAN, from the Berry phases and stresses of strained cells, the Born charges and the vibrations at Γ, at 0 K", "program": "dft", "known_error": "In our tests of r²SCAN on three crystals like wurtzite, d₃₃ was 2 to 20% from the measured one, and a soft crystal's coefficients, or those whose electrons' and atoms' parts largely cancel, can be much further off."}, "notes": ["The coefficients are the independent ones of one domain, in Voigt's notation, with x along a and y in the plane of a and b. e is for a held strain, and d for a free crystal.", "The values leave out spin–orbit coupling.", "The remaining notes are on the crystal's structure and ground state.", "A real form can lie above another if it is made at high pressure or temperature. DFT can also misrank two forms, as r²SCAN puts rutile above anatase, and hcp Co above bcc.", "The gap of a halide in r²SCAN is typically 25 to 35% too narrow, by our tests."], "caution": "Some of these results are doubtful; see the notes after them.", "values": {"largest_longitudinal_e_C_per_m2": null, "largest_longitudinal_d_pC_per_N": null, "largest_shear_d_pC_per_N": null, "size_of_hydrostatic_d_pC_per_N": null, "largest_longitudinal_g_mV_m_per_N": null, "largest_thickness_coupling_k2_percent": null, "largest_shear_thickness_coupling_k2_percent": null, "largest_clamped_film_e31f_C_per_m2": null, "largest_harvesting_figure_GPa": null, "e_C_per_m2": null, "d_pC_per_N": null}, "structure": {"cell": {"a": 5.962, "b": 5.681, "c": 8.134, "beta": 102.74}, "sites": [["Y", "2a", 0.1563, 0, 0.1884], ["Sn", "2a", 0.3123, -0.0084, 0.7258], ["F", "2a", 0.0553, 0.2149, 0.706], ["F", "2a", 0.0384, 0.2972, 0.0192], ["F", "2a", 0.1074, 0.7143, 0.708], ["F", "2a", 0.2666, 0.9982, 0.4797], ["F", "2a", 0.3691, 0.991, 0.973], ["F", "2a", 0.4546, 0.7439, 0.2591], ["F", "2a", 0.4339, 0.2673, 0.2674]], "relaxed_in": "r²SCAN", "starting_structure": "a measured one from the Crystallography Open Database"}, "ground_state": {"method": "r²SCAN", "program": "dft", "energy_above_hull_meV_per_atom": 8, "magnetic_order": "none"}, "notes_on_the_results": {"notes": ["The numbers that follow are only as calculated, and are too unsure to count as results. A small error in the forces would change the coefficients e by more than a quarter, mostly through the vibration at 35 cm⁻¹. That vibration's kinetic energy is 98% F.", "Piezoelectric stress coefficients, with x along a and y in the plane of a and b: e₁₄ = −0.05, e₁₆ = 0.18, e₂₁ = 0.35, e₂₂ = 0.35, e₂₃ = 0.08, e₂₅ = −0.02, e₃₄ = −0.02 and e₃₆ = 0.05 C/m². Strain coefficients, for a free crystal, as calculated but too unsure to count: d₁₄ = −2.1, d₁₆ = 2.4, d₂₁ = 3.6, d₂₂ = 12.8, d₂₃ = −1.5, d₂₅ = −12.5, d₃₄ = −0.6 and d₃₆ = 0.7 pC/N.", "Elastic constants, with the atoms free and no field: C₁₁ = 65.1, C₁₂ = 25.0, C₁₃ = 21.5, C₂₂ = 42.3, C₂₃ = 13.1, C₃₃ = 141, C₄₄ = 31.1, C₅₅ = 27.1, C₆₆ = 80.3, C₁₅ = 13.5, C₂₅ = 21.1, C₃₅ = −3.6 and C₄₆ = 5.3 GPa.", "The longitudinal e is largest in size along (x, y, z) = (0.60, 0.80, 0.00), at +0.38 C/m². Of that, −0.01 comes from the electrons with the atoms held, and +0.39 from the atoms' shifts, to which the vibration at 35 cm⁻¹ (98% F, by kinetic energy) gives +0.25.", "The coupling k² of a plate's longitudinal thickness vibration is too unsure to count as a result, since a strain or a vibration is so soft that a small error in its stiffness would change it by more than a quarter. A shear thickness vibration's k² is too unsure to count as a result, since a small error in the forces would change it by more than a quarter.", "A clamped film's transverse coefficient e₃₁,f is too unsure to count as a result, since a small error in the forces would change it by more than a quarter.", "The strain coefficients d are too unsure to count one by one, since together they would change by more than a quarter with C₁₁, C₂₂, … C₆₆ each 1 GPa stiffer and the vibrations stiffer by their likely error. Most of that change comes from the vibrations, the lowest of which is at 35 cm⁻¹. So stiffened, the largest longitudinal d would be 3.4 pC/N, a plate's largest voltage coefficient g would be 59.9 mV m/N and the largest shear coefficient would be 3.8 pC/N. The hydrostatic coefficient is too unsure to count as a result, since a small error in the forces would change it by more than a quarter. The least principal strain coefficient for a field along the polar axis is too unsure to count as a result, since a small error in the forces would change it by more than a quarter.", "Those oversensitive figures came out as follows: the longitudinal k² 4.7%, the shear k² 3.3%, e₃₁,f 0.35 C/m², e₃₁,f²/ε 2.1 GPa, the largest longitudinal d 12.8 pC/N, a plate's largest g 201.6 mV m/N, the largest shear coefficient 14.4 pC/N, the hydrostatic coefficient 14.8 pC/N and the least principal strain coefficient −5.7 pC/N.", "The remaining notes are on the crystal's structure and ground state.", "The crystal lies 8 meV per atom above another structure of this formula, one from the Materials Project in space group P2_1/c."]}, "run_times": {"this_property": ["r²SCAN DFPT Γ-point phonons, permittivity and Born charges with their ground state (18 atoms, 36 k-points, further k-points of its own for the field's response): 63 s on 16 vCPUs (AMD EPYC).", "r²SCAN single point with Berry-phase polarisation, 5 runs (18 atoms, 75 k-points): 67 to 84 s each on 4 vCPUs (AMD EPYC), summing to 6.3 min.", "r²SCAN single point with Berry-phase polarisation, 4 runs (18 atoms, 75 k-points): 39 s each on 16 vCPUs (AMD EPYC), summing to 2.6 min.", "Together these used 83 vCPU-minutes."]}}